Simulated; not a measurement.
{"formula": "HgInAsSe", "space_group": "R3m", "property": "point defect", "of": {"defect": "Se on As's site"}, "method": {"name": "HSE06 supercell at one k-point, with the atoms held where r²SCAN+rVV10 left them after a search in PBEsol, and corrected for its size", "program": "VASP 6.6.1, with our DFT code for the band gap and the permittivities, and pydefect 0.10.1 for the correction", "known_error": "This sort of defect wasn't checked systematically, but donors' levels deeper than 0.1 eV were 0.3 eV from measured ones on average, and anion vacancies' 0.5 eV; those tests had no host whose gap r²SCAN closes."}, "notes": ["Charges from +1 to −1 were calculated, in a supercell of 48 atoms whose images lie 11.4 Å apart. There, at one mean-value k-point, away from Γ, VASP relaxed ten defect structures with PBEsol, and then, with r²SCAN+rVV10, the best at each charge that the defect held. A relaxation stops, often at its first step in the second functional, once it is predicted to gain under 4 meV more in the first or 8 meV in the second, and that gain is counted. One that runs out of steps may have up to 50 meV left. The size correction (after Kumagai and Oba) uses a static permittivity of 16.0 to 18.5 by axis, from our DFT code's perturbation theory with r²SCAN. That functional gives this crystal next to no gap, so the permittivity is a rough one, from a coarse k-mesh that avoids the points of high symmetry.", "A shallow level's depth isn't the hybrid's own, since the model takes its mass and permittivity from the study in r²SCAN."], "caution": "Some of these results are doubtful; see the notes after them.", "structure": {"cell": {"a": 4.311, "c": 21.274}, "sites": [["Hg", "3a", 0, 0, 0], ["In", "3a", 0, 0, 0.4926], ["As", "3a", 0, 0, 0.1207], ["Se", "3a", 0, 0, 0.6159]], "relaxed_in": "r²SCAN+rVV10", "starting_structure": "a calculated one, made by putting other elements into a structure from the Materials Project or the Crystallography Open Database and relaxing it with the learned potential PET-OMat"}, "values": {"host_band_gap_eV": 0.2, "stable_charges": [1, 0], "transition_levels": [{"charges": "+1/0", "above_valence_band_eV": 0.2, "below_conduction_band_eV": 0.0, "kind": "shallow donor"}]}, "ground_state": {"method": "r²SCAN+rVV10", "program": "our DFT code", "energy_above_hull_meV_per_atom": 24, "magnetic_order": "none"}, "notes_on_the_results": {"notes": ["VASP then ran HSE06 on two of the defect's structures and on the perfect cell, with the atoms held. Those are the states that were stable in r²SCAN or might become so, and the hybrid hasn't tested any other charge. The valence-band top is the perfect cell's highest level, moved by r²SCAN's step from its k-point to the true top, and the gap of 0.2 eV is HSE06's by our DFT code. Spin–orbit coupling is left out, and may narrow that gap by up to a few tenths of an eV.", "As the Fermi level rises through the gap, the defect's charge goes from +1 to 0. (+1/0) is shallow: no deeper state of its electron was found, and a hydrogen-like model with a calculated band mass of 0.064 free-electron masses binds it by under 0.01 eV. No negative state was found to be stable in the gap.", "Counting from the valence-band top, the study from r²SCAN+rVV10's energies, in the same gap, has (+1/0) shallow, under 0.01 eV from the conduction-band bottom by a hydrogen-like model.", "At a charge of +1, it has 3 In at 2.69 Å and 1 Hg at 2.86 Å, where As had 1 Hg at 2.57 Å and 3 In at 2.62 Å.", "In HSE06 some of the charge is in a band at a charge of 0, so that state is left out.", "At a charge of −1 the extra electrons spread widely from each of the search's usual starting structures that settled in PBEsol, whose conduction band lies too low. So four distorted starting structures were relaxed again at a k-point where that band lies 0.40 eV higher. The lowest structure that kept those electrons localised gave no such state back at the usual k-point, with its atoms held. A DX centre isn't ruled out.", "These further numbers aren't settled. A state at a charge of 0 isn't counted, since some of the charge is in a band. If it is counted, then by HSE06's own states, at +1 and 0, (+1/0) lies 1.11 eV inside the conduction band. The energy of so spread an electron depends on the cell. At its one k-point, the perfect crystal's lowest empty level lies 1.35 eV above the conduction-band bottom, and the electron gains up to 0.10 eV by exchange with itself.", "With so narrow a gap in r²SCAN the bands are far from parabolic, so the band mass is rough, and so is a shallow level's depth. Only the nearest neighbours are listed, so longer bonds may be left out.", "In r²SCAN+rVV10 the crystal's bands meet or nearly do, so its step to the valence-band top is rough.", "The remaining notes are on the crystal's structure and ground state.", "The ground state's bands, in r²SCAN+rVV10, touch or overlap only slightly, and that functional can close a real gap."]}, "run_times": {"this_property": ["Our DFT code, r²SCAN single point, 2 runs (4 atoms): 4 s (108 k-points) and 31 s (2,048 k-points) on 4 vCPUs (AMD EPYC).", "Our DFT code, r²SCAN single point with band energies, 2 runs (4 atoms, 500 k-points): 13 s (bands at 3 k-points) and 22 s (bands at 213 k-points) on 4 vCPUs (AMD EPYC).", "Our DFT code, r²SCAN single point with band energies (4 atoms, 500 k-points, bands at 663 k-points): 14 s on 16 vCPUs (AMD EPYC).", "Our DFT code, HSE06 single point (4 atoms, 196 k-points): 37 s on 16 vCPUs (AMD EPYC).", "Our DFT code, HSE06 single point with band energies, 2 runs (4 atoms, 196 k-points, bands at 3 k-points): 47 to 57 s each on 16 vCPUs (AMD EPYC).", "Our DFT code, r²SCAN single point with band energies (4 atoms, 196 k-points, bands at 4 k-points): 4 s on 4 vCPUs (AMD EPYC).", "Our DFT code, r²SCAN DFPT permittivity and Born charges with their ground state (4 atoms, 64 k-points): 82 s on 4 vCPUs (AMD EPYC).", "Our DFT code, r²SCAN DFPT Γ-point phonons with their ground state (4 atoms, 64 k-points): 3.2 min on 4 vCPUs (AMD EPYC).", "pydefect, finite-size charge corrections, 11 runs: 2 to 3 s each on 4 vCPUs (AMD EPYC), summing to 29 s.", "Its runs, timed or not, include those on the perfect crystal, and the semilocal search for the defect's structures."]}}